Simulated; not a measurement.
{"formula": "Na6MgS4", "space_group": "P6_3mc", "property": "spin–orbit splittings at the band edges", "method": {"name": "r²SCAN with spin–orbit coupling", "program": "dft", "known_error": "In our tests on 11 semiconductors with no atom heavier than tellurium, r²SCAN's split-off energies were typically 5% under the measured ones (in Carrier and Wei, arXiv:cond-mat/0403409), while its gaps are usually too narrow, and its spin splittings have had only one test against measurement (Sakano et al., arXiv:1205.3005)."}, "notes": ["The bands, and so the gap, were made self-consistent with spin–orbit coupling, with no atom moved.", "The remaining notes are on the crystal's structure and ground state.", "The gap in r²SCAN is typically 20 to 30% too narrow, by our tests."], "structure": {"cell": {"a": 9.001, "c": 6.933}, "sites": [["Na", "6c", 0.146, 0.854, 0], ["Na", "6c", 0.467, 0.533, 0.3301], ["Mg", "2b", "1/3", "2/3", 0.713], ["S", "2b", "1/3", "2/3", 0.0632], ["S", "6c", 0.1856, 0.8144, 0.6041]], "relaxed_in": "r²SCAN", "starting_structure": "a guess, made by putting other elements into another crystal's structure, and relaxing or resizing it with learned potentials"}, "values": {"r²SCAN_gap_without_the_coupling_eV": 3.17, "r²SCAN_gap_with_the_coupling_eV": 3.17, "valence_top_at": "Γ", "conduction_bottom_at": "Γ", "valence_spin_splitting_meV": 0, "valence_spin_splitting_coefficient_α_eV_Å": "under 0.05", "conduction_spin_splitting_meV": 0, "conduction_spin_splitting_coefficient_α_eV_Å": "under 0.05"}, "ground_state": {"method": "r²SCAN", "program": "dft", "energy_above_hull_meV_per_atom": 0, "magnetic_order": "none"}, "notes_on_the_results": {"notes": ["Without the coupling, neither edge is a threefold level that lies clear of the other bands, so no split-off energy is given.", "Spins at the valence edge: the band's two branches lie within 1 meV of each other. Near Γ they have no splitting that is linear in k, or one with a coefficient under 0.05 eV Å.", "Spins at the conduction edge: the band's two branches lie within 1 meV of each other. Near Γ they have no splitting that is linear in k, or one with a coefficient under 0.05 eV Å."]}, "run_times": {"this_property": ["r²SCAN+SOC single point with band energies (22 atoms, 36 k-points, with a search for the band edges over many further k-points): 2.2 min on 16 vCPUs (Intel Xeon)."]}}